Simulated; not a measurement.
{"formula": "Y6Ga2S", "space_group": "P2_1/c", "property": "magnetic moments under pressure", "method": {"name": "r²SCAN, from cells of slightly less and more volume with the shape and atoms relaxed, at 0 K", "program": "dft", "known_error": "In our tests of r²SCAN on three strongly magnetic metals, the net moment's fall with pressure was within 12% of the measured one in two of them, but three times too small in YFe₂, and in 29 crystals whose d ln m/d ln V was 1 or more, another meta-GGA found no magnetic order in half, and typically differed by a factor of two in the rest."}, "notes": ["The remaining notes are on the crystal's structure and ground state.", "r²SCAN can give a metal moments that are too large, or that the real one lacks, and can choose the wrong order."], "caution": "The crystal's structure or ground state is in some doubt; see the notes after the results.", "values": {"log_moment_slope_with_log_volume": 0.27, "hydrostatic_bulk_modulus_GPa": 58.5}, "structure": {"cell": {"a": 6.463, "b": 7.726, "c": 11.81, "beta": 124.21}, "sites": [["Y", "4e", 0.0932, 0.1754, 0.4367], ["Y", "4e", 0.2766, 0.6847, 0.4349], ["Y", "4e", 0.3986, 0.039, 0.2613], ["Ga", "4e", 0.1966, 0.1155, 0.756], ["S", "2a", 0, 0, 0]], "relaxed_in": "r²SCAN", "starting_structure": "a calculated one from the Alexandria database"}, "ground_state": {"method": "r²SCAN", "program": "dft", "energy_above_hull_meV_per_atom": 18, "magnetic_order": "ferromagnetic", "kind_of_order_is_decided_in_this_method": false}, "notes_on_the_results": {"notes": ["With 2% less and more volume (steps of 0.02 in ln V), and the shape and atoms relaxed, in the same magnetic order, the pressure changes by +1.21 and −1.13 GPa, which is a bulk modulus of 58.5 GPa. Each 1% of volume changes a by 0.39%, b by 0.26% and c by 0.38%, and the angles too.", "The integral of the spin density's size, which is 0.39 μB per atom, changes by −0.59% when squeezed and by +0.50% when stretched, so d ln m/d ln V is 0.27. The net moment changes by −0.006 and +0.004 μB per formula unit.", "The remaining notes are on the crystal's structure and ground state.", "The magnetic order is undecided, since the lowest states are too close to rank with confidence.", "In its magnetic order, a distortion strains the crystal by up to 0.3% and shifts atoms by up to 0.06 Å, which is averaged out in the structure that is given."]}, "run_times": {"this_property": ["r²SCAN relaxation in a fixed cell, 9 runs (18 atoms, 180 k-points, spin-polarised): from 3.0 min (3 steps) to 20 min (4 steps) on 16 vCPUs, summing to 78 min."]}}